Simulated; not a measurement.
{"formula": "Ti6BiN", "space_group": "R-3m", "property": "electric field gradients and quadrupole couplings", "method": {"name": "r²SCAN", "program": "dft", "known_error": "In our tests on 74 crystals, 83 quadrupole couplings of various elements lay typically 10% from the measured ones, and within 25% four times in five, though small ones can be far off."}, "notes": ["The gradients are for atoms at rest. Vzz is the tensor's principal value of largest size. A coupling is the size of eQVzz/h, for the isotope's tabulated quadrupole moment Q (Stone, IAEA, INDC(NDS)-0833, 2021, and for Bi arXiv:2503.19488). The gradients are calculated with harder PAW data than usual, which can change the gradients at elements other than Bi by about a tenth.", "Spin–orbit coupling is left out, which can move the gradients at and beside Bi. In our tests it moved some heavy elements' by next to nothing, and Bi's in Bi₂Se₃ by over half."], "caution": "Some of these results are doubtful; see the notes after them.", "values": {"sites": {"Ti": {"Vzz_1e21_V_per_m2": -4.61, "asymmetry": 0.95, "isotope": "49Ti", "quadrupole_coupling_size_MHz": 27.5, "highest_NQR_line_MHz": 5.32}, "Bi": {"Vzz_1e21_V_per_m2": 19.7, "asymmetry": 0.0, "Vzz_axis": "along c", "isotope": "209Bi", "quadrupole_coupling_size_MHz": 201, "highest_NQR_line_MHz": 33.4}, "N": {"Vzz_1e21_V_per_m2": 0.75, "asymmetry": 0.0, "isotope": "14N", "quadrupole_coupling_size_MHz": 0.369, "highest_NQR_line_MHz": 0.276}}}, "structure": {"cell": {"a": 8.053, "c": 7.013}, "sites": [["Ti", "18h", 0.1269, 0.8731, 0.6489], ["Bi", "3a", 0, 0, 0], ["N", "3b", 0, 0, 0.5]], "relaxed_in": "r²SCAN", "starting_structure": "a calculated one from the Alexandria database"}, "ground_state": {"method": "r²SCAN", "program": "dft", "energy_above_hull_meV_per_atom": 74, "magnetic_order": "none"}, "notes_on_the_results": {"notes": ["By Löwdin's projections, Bi's p orbital along the axis of Vzz holds 1.28 electrons, and the two across it 1.30 each on average. These counts move charge from anions to cations, so they compare only between sites with like neighbours, and to about 0.03 electron. In our tests an imbalance of under 0.2 electron followed the gradient poorly.", "At Ti and N, a coarser mesh of k-points may change the gradient by up to a quarter, or by 0.04 × 10²¹ V/m² where it is small.", "Where the asymmetry is near 1, Vzz's sign and axis say little."]}, "run_times": {"this_property": ["r²SCAN single point with electric field gradients (8 atoms, 2,800 k-points, 800 eV cutoff): 28 s on 16 vCPUs (AMD EPYC).", "r²SCAN single point with electric field gradients (8 atoms, 1,408 k-points, 800 eV cutoff): 45 s on 4 vCPUs (AMD EPYC).", "r²SCAN single point (8 atoms, 800 k-points): 20 s on 4 vCPUs (AMD EPYC).", "Together these used 12 vCPU-minutes."]}}